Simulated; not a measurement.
{"formula": "Hf6MnPt2", "space_group": "Amm2", "property": "Bader charges", "method": {"name": "r²SCAN, with Bader's analysis of the density", "program": "our DFT code", "known_error": "In our tests on over 100 crystals, our DFT code's and VASP's mean charges of an element differed by 0.01 e in the median, and by about 0.3 e at most, in perchlorates, where our DFT code's match a calculation with all the electrons."}, "notes": ["Sites are numbered by element in the order of the structure's list, and are given only where an element's atoms differ by 0.05 e or more.", "A Bader charge is not an oxidation state: in a salt it's usually smaller, and in an alloy it also counts how the atoms share the space.", "Our own script averages the atoms' charges, and gives any maximum of the density on a bond between two like atoms of a non-metal or metalloid to those atoms.", "Electrons between the atoms, as in an electride, count as an atom's unless the density has a maximum there.", "The values leave out spin–orbit coupling."], "caution": "The crystal's structure or ground state is in some doubt; see the notes after the results.", "structure": {"cell": {"a": 3.399, "b": 13.745, "c": 7.383}, "sites": [["Hf", "2a", 0, 0, 0], ["Hf", "2b", 0.5, 0, 0.3604], ["Hf", "4d", 0, 0.1927, 0.3613], ["Hf", "4e", 0.5, 0.1294, 0.7031], ["Mn", "2a", 0, 0, 0.6247], ["Pt", "4e", 0.5, 0.1622, 0.0709]], "relaxed_in": "r²SCAN", "starting_structure": "a calculated one from the Alexandria database"}, "values": {"mean_charges_e": {"Hf": 1.1, "Mn": -1.97, "Pt": -2.33}, "charges_of_unlike_sites_e": {"Hf1": 1.44, "Hf2": 0.8, "Hf3": 1.27, "Hf4": 0.92}, "mean_basin_volumes_Å3": {"Hf": 16.3, "Mn": 20.0, "Pt": 27.2}}, "ground_state": {"method": "r²SCAN", "program": "our DFT code", "energy_above_hull_meV_per_atom": 122, "magnetic_order": "ferrimagnetic", "kind_of_order_is_decided_in_this_method": false}, "notes_on_the_results": {"notes": ["The remaining notes are on the crystal's structure and ground state.", "The magnetic order is undecided, since the lowest states are too close to rank with confidence. DFT often gives a metal weak moments that the real one lacks, so this one's may not be real."]}, "run_times": {"this_property": ["Our DFT code, r²SCAN single point with Bader charges (9 atoms, 576 k-points, spin-polarised): 3.8 min on 16 vCPUs (Intel Xeon)."]}}